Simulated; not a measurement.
{"formula": "ZrF4·3H2O", "space_group": "P2_1/c", "property": "spin–orbit splittings at the band edges", "method": {"name": "r²SCAN with spin–orbit coupling", "program": "dft", "known_error": "In our tests on 11 semiconductors with no atom heavier than tellurium, r²SCAN's split-off energies were typically 5% under the measured ones (in Carrier and Wei, arXiv:cond-mat/0403409), while its gaps are usually too narrow, and its spin splittings have had only one test against measurement (Sakano et al., arXiv:1205.3005)."}, "notes": ["The bands, and so the gap, were made self-consistent with spin–orbit coupling, with no atom moved.", "The crystal has an inversion, which with time reversal keeps every level twofold, so no band's spins are split.", "Coordinates of k are in the reciprocal axes of the conventional cell.", "The remaining notes are on the crystal's structure and ground state.", "The gap in r²SCAN+rVV10 is typically 20 to 30% too narrow, by our tests."], "structure": {"cell": {"a": 6.767, "b": 10.172, "c": 7.671, "beta": 104.35}, "sites": [["Zr", "4e", 0.2408, 0.0419, 0.4635], ["O", "4e", 0.2632, 0.6321, 0.443], ["O", "4e", 0.2484, 0.6298, 0.7898], ["O", "4e", 0.2916, 0.245, 0.9911], ["H", "4e", 0.1171, 0.6178, 0.3907], ["H", "4e", 0.2322, 0.1951, 0.0754], ["H", "4e", 0.2697, 0.628, 0.6671], ["H", "4e", 0.2832, 0.1898, 0.8839], ["H", "4e", 0.2718, 0.7192, 0.8417], ["H", "4e", 0.3266, 0.5663, 0.3829], ["F", "4e", 0.0646, 0.6079, 0.0467], ["F", "4e", 0.1318, 0.1062, 0.2037], ["F", "4e", 0.2732, 0.087, 0.7281], ["F", "4e", 0.4833, 0.58, 0.1131]], "relaxed_in": "r²SCAN+rVV10", "starting_structure": "a calculated one from the Materials Project"}, "values": {"r²SCAN_gap_without_the_coupling_eV": 5.98, "r²SCAN_gap_with_the_coupling_eV": 5.98, "valence_top_at": "near k = (0.17, 0, −0.25)", "conduction_bottom_at": "Γ", "valence_spin_splitting_meV": 0, "valence_spin_splitting_coefficient_α_eV_Å": 0, "conduction_spin_splitting_meV": 0, "conduction_spin_splitting_coefficient_α_eV_Å": 0}, "ground_state": {"method": "r²SCAN+rVV10", "program": "dft", "energy_above_hull_meV_per_atom": 0, "magnetic_order": "none"}, "notes_on_the_results": {"notes": ["Without the coupling, neither edge is a threefold level that lies clear of the other bands, so no split-off energy is given."]}, "run_times": {"this_property": ["r²SCAN single point, 2 runs (56 atoms): 8 s (20 k-points) and 17 s (90 k-points) on 16 vCPUs (AMD EPYC).", "r²SCAN single point with band energies, 2 runs (56 atoms, 20 k-points): 11 s (bands at 15 k-points) and 20 s (bands at 65 k-points) on 16 vCPUs (AMD EPYC).", "r²SCAN+SOC single point with band energies (56 atoms, 20 k-points, with a search for the band edges over many further k-points): 34 s on 16 vCPUs (AMD EPYC).", "Together these used 24 vCPU-minutes."]}}